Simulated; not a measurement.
{"material": "amorphous Nb₀.₉Hf₀.₁O₂.₄₅ on 4H-SiC", "family": "amorphous insulators on GaN and silicon carbide", "design": {"channel": "4H-SiC", "host": "Nb", "guest": "Hf", "share": 0.1, "nitrogen": 0}, "what": "one periodic stack of amorphous Nb₀.₉Hf₀.₁O₂.₄₅ and 4H-SiC(0001), with two interfaces", "formula": "Hf3Nb24C120H24O78Si120", "method": "Quenched from the melt with the learned potential PET-MAD, and partly relaxed in r²SCAN with the channel's inner planes held. The barriers use this stack's line-up, HSE06 edges for the channel, and dielectric-dependent PBE0 edges for the vibrating glass. The channel is two mirrored halves, whose backs are capped with hydrogen and face each other across a gap.", "check_against_measurements": {"summary": "Barriers for holes were compared with 18 photoemission values from three groups, mostly of simple oxides on GaN. A change of insulator within one group's values was 0.63 eV off, against 1.03 eV for predicting no change, but among the metal oxides alone it was hardly better than predicting no change. Barriers for electrons failed the same check (1.6 eV off, no better than no change), and oxynitrides, the interface's own dipole and the other properties are unchecked.", "properties": {"barrier for holes": {"bar": "missed, with an error in a change of 0.63 eV, where 0.5 was allowed and predicting no change gives 1.03", "least_change_taken_as_resolved": "0.65 eV"}}, "failed": {"barrier for electrons": "an error in a change of 1.63 eV, against a bar of 0.50 and 1.60 for predicting no change"}}, "known_limit": "Against 12 measured cases on GaN and SiC, ten of this method's conduction edges were within about 0.8 eV, as often high as low. MgO's was about 3 eV too low, and that of an oxide of Al and Ti 1.5 eV too high. So a change in the barrier for electrons between insulators was no better than predicting none.", "caveats": ["By our own rule, a cell is partly crystallised if its cations' strongest Bragg peak is over half a perfect crystal's. Glassy ones have 0.15 to 0.4 of it, and some lie between.", "The hybrid's gaps of these glasses can miss those of real films by about 2 eV either way. Silica's is 9.9 eV against a measured 8.9 (Afanas'ev and Stesmans, 2000), and MgO's barriers on GaN are 2.3 eV for holes and 0.1 for electrons, against a measured 1.2 and 2.8 (Supardan and colleagues, 2019)."], "quench_ps": 13.8, "partly_crystallised": false, "strongest_bragg_peak_of_the_cations": 0.413, "barriers_ev": {"electrons": -0.838, "holes": 3.058}, "r2scan_gap_at_one_k_point_ev": 0.156, "largest_force_left_ev_angstrom": 0.128, "structure_from_learned_potential": {"lattice_angstrom": [[9.228, 5.328, 0.0], [-9.228, 5.328, 0.0], [0.0, 0.0, 49.245]], "sites_fractional": [["Si", 0.9977, 0.5028, 0.5586], ["Si", 0.1695, 0.8393, 0.5582], ["Si", 0.9964, 0.0015, 0.5586], ["Si", 0.1692, 0.3412, 0.5578], ["Si", 0.3337, 0.6691, 0.5568], ["Si", 0.3345, 0.1689, 0.5497], ["Si", 0.4993, 0.5066, 0.5574], ["Si", 0.669, 0.8349, 0.557], ["Si", 0.5052, 0.0034, 0.5554], ["Si", 0.6696, 0.3336, 0.5574], ["Si", 0.8303, 0.6642, 0.5583], ["Si", 0.8308, 0.1675, 0.5572], ["C", 0.1665, 0.6708, 0.545], ["C", 0.3348, 0.0019, 0.5431], ["C", 0.1661, 0.1691, 0.5451], ["C", 0.3336, 0.5028, 0.5433], ["C", 0.5011, 0.8339, 0.5438], ["C", 0.5016, 0.3376, 0.5448], ["C", 0.6673, 0.6677, 0.5438], ["C", 0.8337, 0.0022, 0.5436], ["C", 0.6684, 0.17, 0.5427], ["C", 0.8325, 0.5012, 0.5439], ["C", 0.9997, 0.8349, 0.5457], ["C", 0.0002, 0.3358, 0.545], ["Si", 0.166, 0.6671, 0.5062], ["Si", 0.3333, 0.9995, 0.5046], ["Si", 0.1654, 0.167, 0.5053], ["Si", 0.3334, 0.501, 0.5055], ["Si", 0.5006, 0.8331, 0.5056], ["Si", 0.5013, 0.335, 0.5052], ["Si", 0.6669, 0.6671, 0.5058], ["Si", 0.833, 1.0, 0.5058], ["Si", 0.6679, 0.1675, 0.5052], ["Si", 0.8336, 0.5002, 0.5059], ["Si", 0.9991, 0.8328, 0.5065], ["Si", 0.9999, 0.3342, 0.5063], ["C", 0.1667, 0.5, 0.4927], ["C", 0.3333, 0.8333, 0.4927], ["C", 0.1667, 1.0, 0.4927], ["C", 0.3333, 0.3333, 0.4927], ["C", 0.5, 0.6667, 0.4927], ["C", 0.5, 0.1667, 0.4927], ["C", 0.6667, 0.5, 0.4927], ["C", 0.8333, 0.8333, 0.4927], ["C", 0.6667, 1.0, 0.4927], ["C", 0.8333, 0.3333, 0.4927], ["C", 0.0, 0.6667, 0.4927], ["C", 0.0, 0.1667, 0.4927], ["Si", 0.1667, 0.5, 0.4542], ["Si", 0.3333, 0.8333, 0.4542], ["Si", 0.1667, 1.0, 0.4542], ["Si", 0.3333, 0.3333, 0.4542], ["Si", 0.5, 0.6667, 0.4542], ["Si", 0.5, 0.1667, 0.4542], ["Si", 0.6667, 0.5, 0.4542], ["Si", 0.8333, 0.8333, 0.4542], ["Si", 0.6667, 1.0, 0.4542], ["Si", 0.8333, 0.3333, 0.4542], ["Si", 0.0, 0.6667, 0.4542], ["Si", 0.0, 0.1667, 0.4542], ["C", 0.1667, 0.6667, 0.4414], ["C", 0.3333, 0.0, 0.4414], ["C", 0.1667, 0.1667, 0.4414], ["C", 0.3333, 0.5, 0.4414], ["C", 0.5, 0.8333, 0.4414], ["C", 0.5, 0.3333, 0.4414], ["C", 0.6667, 0.6667, 0.4414], ["C", 0.8333, 0.0, 0.4414], ["C", 0.6667, 0.1667, 0.4414], ["C", 0.8333, 0.5, 0.4414], ["C", 0.0, 0.8333, 0.4414], ["C", 0.0, 0.3333, 0.4414], ["Si", 0.1667, 0.6667, 0.4031], ["Si", 0.3333, 0.0, 0.4031], ["Si", 0.1667, 0.1667, 0.4031], ["Si", 0.3333, 0.5, 0.4031], ["Si", 0.5, 0.8333, 0.4031], ["Si", 0.5, 0.3333, 0.4031], ["Si", 0.6667, 0.6667, 0.4031], ["Si", 0.8333, 0.0, 0.4031], ["Si", 0.6667, 0.1667, 0.4031], ["Si", 0.8333, 0.5, 0.4031], ["Si", 0.0, 0.8333, 0.4031], ["Si", 0.0, 0.3333, 0.4031], ["C", 1.0, 0.5, 0.3904], ["C", 0.1667, 0.8333, 0.3904], ["C", 0.0, 0.0, 0.3904], ["C", 0.1667, 0.3333, 0.3904], ["C", 0.3333, 0.6667, 0.3904], ["C", 0.3333, 0.1667, 0.3904], ["C", 0.5, 0.5, 0.3904], ["C", 0.6667, 0.8333, 0.3904], ["C", 0.5, 1.0, 0.3904], ["C", 0.6667, 0.3333, 0.3904], ["C", 0.8333, 0.6667, 0.3904], ["C", 0.8333, 0.1667, 0.3904], ["Si", 1.0, 0.5, 0.352], ["Si", 0.1667, 0.8333, 0.352], ["Si", 0.0, 0.0, 0.352], ["Si", 0.1667, 0.3333, 0.352], ["Si", 0.3333, 0.6667, 0.352], ["Si", 0.3333, 0.1667, 0.352], ["Si", 0.5, 0.5, 0.352], ["Si", 0.6667, 0.8333, 0.352], ["Si", 0.5, 1.0, 0.352], ["Si", 0.6667, 0.3333, 0.352], ["Si", 0.8333, 0.6667, 0.352], ["Si", 0.8333, 0.1667, 0.352], ["C", 0.1667, 0.6667, 0.3392], ["C", 0.3333, 0.0, 0.3392], ["C", 0.1667, 0.1667, 0.3392], ["C", 0.3333, 0.5, 0.3392], ["C", 0.5, 0.8333, 0.3392], ["C", 0.5, 0.3333, 0.3392], ["C", 0.6667, 0.6667, 0.3392], ["C", 0.8333, 0.0, 0.3392], ["C", 0.6667, 0.1667, 0.3392], ["C", 0.8333, 0.5, 0.3392], ["C", 0.0, 0.8333, 0.3392], ["C", 0.0, 0.3333, 0.3392], ["H", 0.1667, 0.6667, 0.3174], ["H", 0.3333, 0.0, 0.3174], ["H", 0.1667, 0.1667, 0.3174], ["H", 0.3333, 0.5, 0.3174], ["H", 0.5, 0.8333, 0.3174], ["H", 0.5, 0.3333, 0.3174], ["H", 0.6667, 0.6667, 0.3174], ["H", 0.8333, 0.0, 0.3174], ["H", 0.6667, 0.1667, 0.3174], ["H", 0.8333, 0.5, 0.3174], ["H", 0.0, 0.8333, 0.3174], ["H", 0.0, 0.3333, 0.3174], ["Si", 0.0029, 0.5053, 0.9998], ["Si", 0.1661, 0.8347, 0.9997], ["Si", 0.9964, 0.9995, 0.9998], ["Si", 0.1685, 0.3384, 0.0012], ["Si", 0.3336, 0.6701, 0.0002], ["Si", 0.3302, 0.1721, 0.9985], ["Si", 0.5013, 0.5025, 0.0007], ["Si", 0.6675, 0.836, 0.9999], ["Si", 0.5048, 0.0088, 0.9983], ["Si", 0.6659, 0.336, 0.0023], ["Si", 0.8306, 0.6659, 0.9997], ["Si", 0.8333, 0.1719, 0.0013], ["C", 0.1679, 0.6702, 0.0136], ["C", 0.3347, 0.005, 0.0108], ["C", 0.1638, 0.1673, 0.0126], ["C", 0.336, 0.5044, 0.0132], ["C", 0.5015, 0.8393, 0.0116], ["C", 0.4979, 0.3345, 0.0132], ["C", 0.6666, 0.6693, 0.0131], ["C", 0.8325, 0.0034, 0.0129], ["C", 0.6666, 0.1698, 0.0139], ["C", 0.8343, 0.5023, 0.013], ["C", 0.9985, 0.8336, 0.0124], ["C", 0.0011, 0.3374, 0.0129], ["Si", 0.1668, 0.6672, 0.0512], ["Si", 0.3339, 0.0011, 0.0502], ["Si", 0.1661, 0.1663, 0.0509], ["Si", 0.334, 0.501, 0.0513], ["Si", 0.5002, 0.8347, 0.0505], ["Si", 0.4991, 0.3331, 0.0513], ["Si", 0.6666, 0.6672, 0.0512], ["Si", 0.8332, 0.0005, 0.0511], ["Si", 0.6662, 0.1666, 0.0516], ["Si", 0.834, 0.5008, 0.0512], ["Si", 0.9996, 0.8331, 0.0508], ["Si", 0.0003, 0.3342, 0.0512], ["C", 0.1667, 0.5, 0.0638], ["C", 0.3333, 0.8333, 0.0638], ["C", 0.1667, 1.0, 0.0638], ["C", 0.3333, 0.3333, 0.0638], ["C", 0.5, 0.6667, 0.0638], ["C", 0.5, 0.1667, 0.0638], ["C", 0.6667, 0.5, 0.0638], ["C", 0.8333, 0.8333, 0.0638], ["C", 0.6667, 1.0, 0.0638], ["C", 0.8333, 0.3333, 0.0638], ["C", 0.0, 0.6667, 0.0638], ["C", 0.0, 0.1667, 0.0638], ["Si", 0.1667, 0.5, 0.1023], ["Si", 0.3333, 0.8333, 0.1023], ["Si", 0.1667, 1.0, 0.1023], ["Si", 0.3333, 0.3333, 0.1023], ["Si", 0.5, 0.6667, 0.1023], ["Si", 0.5, 0.1667, 0.1023], ["Si", 0.6667, 0.5, 0.1023], ["Si", 0.8333, 0.8333, 0.1023], ["Si", 0.6667, 1.0, 0.1023], ["Si", 0.8333, 0.3333, 0.1023], ["Si", 0.0, 0.6667, 0.1023], ["Si", 0.0, 0.1667, 0.1023], ["C", 0.1667, 0.6667, 0.1151], ["C", 0.3333, 0.0, 0.1151], ["C", 0.1667, 0.1667, 0.1151], ["C", 0.3333, 0.5, 0.1151], ["C", 0.5, 0.8333, 0.1151], ["C", 0.5, 0.3333, 0.1151], ["C", 0.6667, 0.6667, 0.1151], ["C", 0.8333, 0.0, 0.1151], ["C", 0.6667, 0.1667, 0.1151], ["C", 0.8333, 0.5, 0.1151], ["C", 0.0, 0.8333, 0.1151], ["C", 0.0, 0.3333, 0.1151], ["Si", 0.1667, 0.6667, 0.1534], ["Si", 0.3333, 0.0, 0.1534], ["Si", 0.1667, 0.1667, 0.1534], ["Si", 0.3333, 0.5, 0.1534], ["Si", 0.5, 0.8333, 0.1534], ["Si", 0.5, 0.3333, 0.1534], ["Si", 0.6667, 0.6667, 0.1534], ["Si", 0.8333, 0.0, 0.1534], ["Si", 0.6667, 0.1667, 0.1534], ["Si", 0.8333, 0.5, 0.1534], ["Si", 0.0, 0.8333, 0.1534], ["Si", 0.0, 0.3333, 0.1534], ["C", 1.0, 0.5, 0.1661], ["C", 0.1667, 0.8333, 0.1661], ["C", 0.0, 0.0, 0.1661], ["C", 0.1667, 0.3333, 0.1661], ["C", 0.3333, 0.6667, 0.1661], ["C", 0.3333, 0.1667, 0.1661], ["C", 0.5, 0.5, 0.1661], ["C", 0.6667, 0.8333, 0.1661], ["C", 0.5, 1.0, 0.1661], ["C", 0.6667, 0.3333, 0.1661], ["C", 0.8333, 0.6667, 0.1661], ["C", 0.8333, 0.1667, 0.1661], ["Si", 1.0, 0.5, 0.2045], ["Si", 0.1667, 0.8333, 0.2045], ["Si", 0.0, 0.0, 0.2045], ["Si", 0.1667, 0.3333, 0.2045], ["Si", 0.3333, 0.6667, 0.2045], ["Si", 0.3333, 0.1667, 0.2045], ["Si", 0.5, 0.5, 0.2045], ["Si", 0.6667, 0.8333, 0.2045], ["Si", 0.5, 1.0, 0.2045], ["Si", 0.6667, 0.3333, 0.2045], ["Si", 0.8333, 0.6667, 0.2045], ["Si", 0.8333, 0.1667, 0.2045], ["C", 0.1667, 0.6667, 0.2173], ["C", 0.3333, 0.0, 0.2173], ["C", 0.1667, 0.1667, 0.2173], ["C", 0.3333, 0.5, 0.2173], ["C", 0.5, 0.8333, 0.2173], ["C", 0.5, 0.3333, 0.2173], ["C", 0.6667, 0.6667, 0.2173], ["C", 0.8333, 0.0, 0.2173], ["C", 0.6667, 0.1667, 0.2173], ["C", 0.8333, 0.5, 0.2173], ["C", 0.0, 0.8333, 0.2173], ["C", 0.0, 0.3333, 0.2173], ["H", 0.1667, 0.6667, 0.2391], ["H", 0.3333, 0.0, 0.2391], ["H", 0.1667, 0.1667, 0.2391], ["H", 0.3333, 0.5, 0.2391], ["H", 0.5, 0.8333, 0.2391], ["H", 0.5, 0.3333, 0.2391], ["H", 0.6667, 0.6667, 0.2391], ["H", 0.8333, 0.0, 0.2391], ["H", 0.6667, 0.1667, 0.2391], ["H", 0.8333, 0.5, 0.2391], ["H", 0.0, 0.8333, 0.2391], ["H", 0.0, 0.3333, 0.2391], ["O", 0.5789, 0.6428, 0.8692], ["O", 0.3285, 0.4996, 0.9205], ["Nb", 0.232, 0.6281, 0.766], ["Nb", 0.2592, 0.9315, 0.7185], ["O", 0.3733, 0.0685, 0.6978], ["Nb", 0.5766, 0.2758, 0.8172], ["O", 0.1834, 0.3502, 0.9684], ["O", 0.728, 0.3812, 0.9223], ["O", 0.2447, 0.4787, 0.7496], ["O", 0.5799, 0.2215, 0.855], ["O", 0.3019, 0.6342, 0.869], ["O", 0.427, 0.0227, 0.7516], ["O", 0.4345, 0.2547, 0.7895], ["O", 0.6691, 0.3263, 0.59], ["Nb", 0.2435, 0.9218, 0.6288], ["O", 0.0155, 0.5189, 0.9671], ["O", 0.6836, 0.8333, 0.59], ["O", 0.2536, 0.7555, 0.741], ["O", 0.483, 0.6293, 0.6353], ["O", 0.0665, 0.5875, 0.9094], ["O", 0.31, 0.8318, 0.6507], ["Nb", 0.6925, 0.2014, 0.9438], ["O", 0.8263, 0.9916, 0.9169], ["Nb", 0.2704, 0.4537, 0.7093], ["Nb", 0.7172, 0.6034, 0.8545], ["O", 0.3269, 0.6708, 0.9674], ["O", 0.7689, 0.3576, 0.8065], ["O", 0.5657, 0.1179, 0.9064], ["Nb", 0.7192, 0.2812, 0.8838], ["O", 0.936, 0.5161, 0.6643], ["Nb", 0.2854, 0.3179, 0.9401], ["O", 0.3186, 0.1919, 0.9657], ["O", 0.4795, 0.0563, 0.8087], ["O", 0.8219, 0.1854, 0.9681], ["O", 0.8133, 0.6473, 0.5915], ["Nb", 0.3053, 0.5164, 0.6167], ["Nb", 0.1228, 0.6484, 0.6656], ["O", 0.6657, 0.0209, 0.6337], ["O", 0.6818, 0.839, 0.9668], ["O", 0.0865, 0.3843, 0.8822], ["O", 0.4969, 0.5179, 0.5902], ["O", 0.0171, 0.07, 0.8733], ["Nb", 0.949, 0.5435, 0.8163], ["Nb", 0.9697, 0.1954, 0.8932], ["O", 0.6981, 0.5372, 0.6373], ["O", 0.7646, 0.3095, 0.635], ["Nb", 0.8266, 0.864, 0.9404], ["O", 0.2926, 0.3406, 0.6377], ["Nb", 0.325, 0.0645, 0.7745], ["O", 0.3311, 0.6593, 0.5898], ["O", 0.1199, 0.21, 0.9202], ["O", 0.8435, 0.2426, 0.917], ["Nb", 0.6211, 0.1487, 0.6175], ["Nb", 0.381, 0.5198, 0.8832], ["Nb", 0.3708, 0.9645, 0.8904], ["O", 0.0474, 0.5548, 0.7822], ["Nb", 0.1588, 0.1895, 0.6568], ["O", 0.185, 0.5384, 0.64], ["Nb", 0.6593, 0.6612, 0.6191], ["O", 0.4531, 0.5408, 0.7051], ["O", 0.8083, 0.6518, 0.9667], ["O", 0.4745, 0.3689, 0.9224], ["O", 0.1831, 0.2603, 0.6937], ["O", 0.2678, 0.0608, 0.8924], ["O", 0.6651, 0.337, 0.9685], ["O", 0.93, 0.467, 0.8535], ["O", 0.3319, 0.8406, 0.9181], ["O", 0.4293, 0.1005, 0.6289], ["O", 0.5047, 0.4914, 0.9673], ["Hf", 0.8642, 0.5151, 0.6225], ["O", 0.8587, 0.6451, 0.82], ["O", 0.5355, 0.0438, 0.9651], ["O", 0.2096, 0.9111, 0.801], ["O", 0.9743, 0.9828, 0.967], ["O", 0.4119, 0.9116, 0.8552], ["O", 0.7888, 0.8292, 0.6366], ["O", 0.3272, 0.356, 0.8683], ["O", 0.9859, 0.5079, 0.5911], ["O", 0.9823, 0.1489, 0.645], ["O", 0.5892, 0.4492, 0.829], ["O", 0.9941, 0.8631, 0.9192], ["Nb", 0.3353, 0.8615, 0.8195], ["Nb", 0.1092, 0.5907, 0.8734], ["O", 0.9917, 0.0169, 0.591], ["O", 0.153, 0.8047, 0.8765], ["O", 0.8873, 0.7772, 0.8656], ["O", 0.1632, 0.8249, 0.9667], ["Nb", 0.0534, 0.9182, 0.885], ["Hf", 0.1776, 0.6781, 0.9451], ["Hf", 0.8344, 0.0115, 0.6167], ["O", 0.8114, 0.1886, 0.869], ["O", 0.055, 0.7242, 0.6344], ["O", 0.7236, 0.4768, 0.8777], ["O", 0.1634, 0.0177, 0.6502], ["Nb", 0.6494, 0.4968, 0.9398], ["O", 0.1311, 0.7838, 0.6954], ["O", 0.1975, 0.8762, 0.5906], ["O", 0.5088, 0.0099, 0.5875], ["O", 0.2003, 0.5628, 0.6939], ["O", 0.184, 0.3592, 0.5904], ["O", 0.8114, 0.1537, 0.59], ["O", 0.1858, 0.0166, 0.7468], ["O", 0.1452, 0.6774, 0.8318], ["O", 0.7007, 0.6687, 0.9223], ["O", 0.3646, 0.738, 0.7954]]}, "structure_after_r2scan": {"lattice_angstrom": [[9.228, 5.328, 0.0], [-9.228, 5.328, 0.0], [0.0, 0.0, 49.245]], "sites_fractional": [["Si", 0.9973, 0.4999, 0.558], ["Si", 0.1689, 0.8369, 0.5576], ["Si", 0.9965, 0.9995, 0.5578], ["Si", 0.1689, 0.3376, 0.5567], ["Si", 0.333, 0.6661, 0.5565], ["Si", 0.3336, 0.1668, 0.5498], ["Si", 0.499, 0.5037, 0.5567], ["Si", 0.6687, 0.8322, 0.5566], ["Si", 0.5043, 0.0012, 0.555], ["Si", 0.669, 0.3308, 0.5572], ["Si", 0.83, 0.6619, 0.5577], ["Si", 0.8301, 0.1646, 0.5568], ["C", 0.1663, 0.6684, 0.5449], ["C", 0.3343, 0.0002, 0.543], ["C", 0.1656, 0.1666, 0.5444], ["C", 0.3335, 0.5008, 0.5429], ["C", 0.5005, 0.8317, 0.5438], ["C", 0.5012, 0.3351, 0.5446], ["C", 0.667, 0.6657, 0.5436], ["C", 0.833, 0.9999, 0.5434], ["C", 0.6678, 0.1676, 0.5426], ["C", 0.8321, 0.4988, 0.5438], ["C", 0.9992, 0.8327, 0.5455], ["C", 0.9996, 0.3331, 0.5448], ["Si", 0.1659, 0.6666, 0.5061], ["Si", 0.3333, 0.9994, 0.5046], ["Si", 0.1656, 0.1664, 0.5051], ["Si", 0.3334, 0.5007, 0.5053], ["Si", 0.5006, 0.8327, 0.5056], ["Si", 0.501, 0.3343, 0.5051], ["Si", 0.6668, 0.6667, 0.5056], ["Si", 0.8329, 0.9996, 0.5056], ["Si", 0.6679, 0.1672, 0.5052], ["Si", 0.8333, 0.4996, 0.5058], ["Si", 0.999, 0.8323, 0.5064], ["Si", 0.9997, 0.3336, 0.5061], ["C", 0.1667, 0.5, 0.4927], ["C", 0.3333, 0.8333, 0.4927], ["C", 0.1667, 1.0, 0.4927], ["C", 0.3333, 0.3333, 0.4927], ["C", 0.5, 0.6667, 0.4927], ["C", 0.5, 0.1667, 0.4927], ["C", 0.6667, 0.5, 0.4927], ["C", 0.8333, 0.8333, 0.4927], ["C", 0.6667, 1.0, 0.4927], ["C", 0.8333, 0.3333, 0.4927], ["C", 0.0, 0.6667, 0.4927], ["C", 0.0, 0.1667, 0.4927], ["Si", 0.1667, 0.5, 0.4542], ["Si", 0.3333, 0.8333, 0.4542], ["Si", 0.1667, 1.0, 0.4542], ["Si", 0.3333, 0.3333, 0.4542], ["Si", 0.5, 0.6667, 0.4542], ["Si", 0.5, 0.1667, 0.4542], ["Si", 0.6667, 0.5, 0.4542], ["Si", 0.8333, 0.8333, 0.4542], ["Si", 0.6667, 1.0, 0.4542], ["Si", 0.8333, 0.3333, 0.4542], ["Si", 0.0, 0.6667, 0.4542], ["Si", 0.0, 0.1667, 0.4542], ["C", 0.1667, 0.6667, 0.4414], ["C", 0.3333, 0.0, 0.4414], ["C", 0.1667, 0.1667, 0.4414], ["C", 0.3333, 0.5, 0.4414], ["C", 0.5, 0.8333, 0.4414], ["C", 0.5, 0.3333, 0.4414], ["C", 0.6667, 0.6667, 0.4414], ["C", 0.8333, 0.0, 0.4414], ["C", 0.6667, 0.1667, 0.4414], ["C", 0.8333, 0.5, 0.4414], ["C", 0.0, 0.8333, 0.4414], ["C", 0.0, 0.3333, 0.4414], ["Si", 0.1667, 0.6667, 0.4031], ["Si", 0.3333, 0.0, 0.4031], ["Si", 0.1667, 0.1667, 0.4031], ["Si", 0.3333, 0.5, 0.4031], ["Si", 0.5, 0.8333, 0.4031], ["Si", 0.5, 0.3333, 0.4031], ["Si", 0.6667, 0.6667, 0.4031], ["Si", 0.8333, 0.0, 0.4031], ["Si", 0.6667, 0.1667, 0.4031], ["Si", 0.8333, 0.5, 0.4031], ["Si", 0.0, 0.8333, 0.4031], ["Si", 0.0, 0.3333, 0.4031], ["C", 1.0, 0.5, 0.3904], ["C", 0.1667, 0.8333, 0.3904], ["C", 0.0, 0.0, 0.3904], ["C", 0.1667, 0.3333, 0.3904], ["C", 0.3333, 0.6667, 0.3904], ["C", 0.3333, 0.1667, 0.3904], ["C", 0.5, 0.5, 0.3904], ["C", 0.6667, 0.8333, 0.3904], ["C", 0.5, 1.0, 0.3904], ["C", 0.6667, 0.3333, 0.3904], ["C", 0.8333, 0.6667, 0.3904], ["C", 0.8333, 0.1667, 0.3904], ["Si", 1.0, 0.5, 0.352], ["Si", 0.1667, 0.8333, 0.352], ["Si", 0.0, 0.0, 0.352], ["Si", 0.1667, 0.3333, 0.352], ["Si", 0.3333, 0.6667, 0.352], ["Si", 0.3333, 0.1667, 0.352], ["Si", 0.5, 0.5, 0.352], ["Si", 0.6667, 0.8333, 0.352], ["Si", 0.5, 1.0, 0.352], ["Si", 0.6667, 0.3333, 0.352], ["Si", 0.8333, 0.6667, 0.352], ["Si", 0.8333, 0.1667, 0.352], ["C", 0.1667, 0.6667, 0.3392], ["C", 0.3333, 0.0, 0.3392], ["C", 0.1667, 0.1667, 0.3392], ["C", 0.3333, 0.5, 0.3392], ["C", 0.5, 0.8333, 0.3392], ["C", 0.5, 0.3333, 0.3392], ["C", 0.6667, 0.6667, 0.3392], ["C", 0.8333, 0.0, 0.3392], ["C", 0.6667, 0.1667, 0.3392], ["C", 0.8333, 0.5, 0.3392], ["C", 0.0, 0.8333, 0.3392], ["C", 0.0, 0.3333, 0.3392], ["H", 0.1667, 0.6667, 0.3174], ["H", 0.3333, 0.0, 0.3174], ["H", 0.1667, 0.1667, 0.3174], ["H", 0.3333, 0.5, 0.3174], ["H", 0.5, 0.8333, 0.3174], ["H", 0.5, 0.3333, 0.3174], ["H", 0.6667, 0.6667, 0.3174], ["H", 0.8333, 0.0, 0.3174], ["H", 0.6667, 0.1667, 0.3174], ["H", 0.8333, 0.5, 0.3174], ["H", 0.0, 0.8333, 0.3174], ["H", 0.0, 0.3333, 0.3174], ["Si", 0.0019, 0.5022, 0.9997], ["Si", 0.1661, 0.8316, 0.9995], ["Si", 0.9957, 0.9944, 0.9998], ["Si", 0.1672, 0.3337, 0.0009], ["Si", 0.3326, 0.6661, 0.9998], ["Si", 0.3295, 0.1659, 0.9994], ["Si", 0.4997, 0.4975, 0.0004], ["Si", 0.6658, 0.8313, 0.9999], ["Si", 0.5039, 0.0048, 0.9989], ["Si", 0.6655, 0.3323, 0.0027], ["Si", 0.8299, 0.6626, 0.9998], ["Si", 0.8336, 0.1682, 0.0014], ["C", 0.1676, 0.6671, 0.0133], ["C", 0.3341, 0.0008, 0.0113], ["C", 0.1626, 0.1634, 0.0125], ["C", 0.3346, 0.5004, 0.0127], ["C", 0.5004, 0.835, 0.0114], ["C", 0.4973, 0.3308, 0.0132], ["C", 0.6652, 0.6652, 0.0129], ["C", 0.8319, 0.9995, 0.0125], ["C", 0.667, 0.1667, 0.0139], ["C", 0.8336, 0.4995, 0.0129], ["C", 0.9984, 0.8301, 0.0123], ["C", 0.001, 0.3345, 0.0126], ["Si", 0.1667, 0.6667, 0.0511], ["Si", 0.3337, 0.0001, 0.0505], ["Si", 0.1656, 0.1656, 0.051], ["Si", 0.3338, 0.5004, 0.0511], ["Si", 0.4999, 0.8338, 0.0506], ["Si", 0.499, 0.3326, 0.0514], ["Si", 0.6662, 0.6663, 0.0511], ["Si", 0.8331, 0.9997, 0.0511], ["Si", 0.6663, 0.1662, 0.0517], ["Si", 0.8339, 0.5005, 0.0513], ["Si", 0.9996, 0.8324, 0.0508], ["Si", 0.0003, 0.3338, 0.0511], ["C", 0.1667, 0.5, 0.0638], ["C", 0.3333, 0.8333, 0.0638], ["C", 0.1667, 1.0, 0.0638], ["C", 0.3333, 0.3333, 0.0638], ["C", 0.5, 0.6667, 0.0638], ["C", 0.5, 0.1667, 0.0638], ["C", 0.6667, 0.5, 0.0638], ["C", 0.8333, 0.8333, 0.0638], ["C", 0.6667, 1.0, 0.0638], ["C", 0.8333, 0.3333, 0.0638], ["C", 0.0, 0.6667, 0.0638], ["C", 0.0, 0.1667, 0.0638], ["Si", 0.1667, 0.5, 0.1023], ["Si", 0.3333, 0.8333, 0.1023], ["Si", 0.1667, 1.0, 0.1023], ["Si", 0.3333, 0.3333, 0.1023], ["Si", 0.5, 0.6667, 0.1023], ["Si", 0.5, 0.1667, 0.1023], ["Si", 0.6667, 0.5, 0.1023], ["Si", 0.8333, 0.8333, 0.1023], ["Si", 0.6667, 1.0, 0.1023], ["Si", 0.8333, 0.3333, 0.1023], ["Si", 0.0, 0.6667, 0.1023], ["Si", 0.0, 0.1667, 0.1023], ["C", 0.1667, 0.6667, 0.1151], ["C", 0.3333, 0.0, 0.1151], ["C", 0.1667, 0.1667, 0.1151], ["C", 0.3333, 0.5, 0.1151], ["C", 0.5, 0.8333, 0.1151], ["C", 0.5, 0.3333, 0.1151], ["C", 0.6667, 0.6667, 0.1151], ["C", 0.8333, 0.0, 0.1151], ["C", 0.6667, 0.1667, 0.1151], ["C", 0.8333, 0.5, 0.1151], ["C", 0.0, 0.8333, 0.1151], ["C", 0.0, 0.3333, 0.1151], ["Si", 0.1667, 0.6667, 0.1534], ["Si", 0.3333, 0.0, 0.1534], ["Si", 0.1667, 0.1667, 0.1534], ["Si", 0.3333, 0.5, 0.1534], ["Si", 0.5, 0.8333, 0.1534], ["Si", 0.5, 0.3333, 0.1534], ["Si", 0.6667, 0.6667, 0.1534], ["Si", 0.8333, 0.0, 0.1534], ["Si", 0.6667, 0.1667, 0.1534], ["Si", 0.8333, 0.5, 0.1534], ["Si", 0.0, 0.8333, 0.1534], ["Si", 0.0, 0.3333, 0.1534], ["C", 1.0, 0.5, 0.1661], ["C", 0.1667, 0.8333, 0.1661], ["C", 0.0, 0.0, 0.1661], ["C", 0.1667, 0.3333, 0.1661], ["C", 0.3333, 0.6667, 0.1661], ["C", 0.3333, 0.1667, 0.1661], ["C", 0.5, 0.5, 0.1661], ["C", 0.6667, 0.8333, 0.1661], ["C", 0.5, 1.0, 0.1661], ["C", 0.6667, 0.3333, 0.1661], ["C", 0.8333, 0.6667, 0.1661], ["C", 0.8333, 0.1667, 0.1661], ["Si", 1.0, 0.5, 0.2045], ["Si", 0.1667, 0.8333, 0.2045], ["Si", 0.0, 0.0, 0.2045], ["Si", 0.1667, 0.3333, 0.2045], ["Si", 0.3333, 0.6667, 0.2045], ["Si", 0.3333, 0.1667, 0.2045], ["Si", 0.5, 0.5, 0.2045], ["Si", 0.6667, 0.8333, 0.2045], ["Si", 0.5, 1.0, 0.2045], ["Si", 0.6667, 0.3333, 0.2045], ["Si", 0.8333, 0.6667, 0.2045], ["Si", 0.8333, 0.1667, 0.2045], ["C", 0.1667, 0.6667, 0.2173], ["C", 0.3333, 0.0, 0.2173], ["C", 0.1667, 0.1667, 0.2173], ["C", 0.3333, 0.5, 0.2173], ["C", 0.5, 0.8333, 0.2173], ["C", 0.5, 0.3333, 0.2173], ["C", 0.6667, 0.6667, 0.2173], ["C", 0.8333, 0.0, 0.2173], ["C", 0.6667, 0.1667, 0.2173], ["C", 0.8333, 0.5, 0.2173], ["C", 0.0, 0.8333, 0.2173], ["C", 0.0, 0.3333, 0.2173], ["H", 0.1667, 0.6667, 0.2391], ["H", 0.3333, 0.0, 0.2391], ["H", 0.1667, 0.1667, 0.2391], ["H", 0.3333, 0.5, 0.2391], ["H", 0.5, 0.8333, 0.2391], ["H", 0.5, 0.3333, 0.2391], ["H", 0.6667, 0.6667, 0.2391], ["H", 0.8333, 0.0, 0.2391], ["H", 0.6667, 0.1667, 0.2391], ["H", 0.8333, 0.5, 0.2391], ["H", 0.0, 0.8333, 0.2391], ["H", 0.0, 0.3333, 0.2391], ["O", 0.5323, 0.5779, 0.8666], ["O", 0.3265, 0.4609, 0.9174], ["Nb", 0.198, 0.572, 0.7682], ["Nb", 0.2631, 0.8913, 0.719], ["O", 0.3903, 0.021, 0.6987], ["Nb", 0.5478, 0.2139, 0.8213], ["O", 0.1788, 0.3368, 0.9676], ["O", 0.7361, 0.3718, 0.9226], ["O", 0.2232, 0.4383, 0.7497], ["O", 0.5529, 0.1595, 0.8602], ["O", 0.2777, 0.5835, 0.8619], ["O", 0.4207, 0.9624, 0.7542], ["O", 0.4216, 0.1961, 0.7916], ["O", 0.6688, 0.3218, 0.59], ["Nb", 0.2434, 0.9072, 0.6282], ["O", 0.0129, 0.5153, 0.9668], ["O", 0.6833, 0.8282, 0.5897], ["O", 0.2196, 0.7027, 0.7441], ["O", 0.4856, 0.6222, 0.6347], ["O", 0.0852, 0.5537, 0.9104], ["O", 0.3092, 0.8112, 0.649], ["Nb", 0.692, 0.1923, 0.9451], ["O", 0.8271, 0.9668, 0.9169], ["Nb", 0.2717, 0.4324, 0.7094], ["Nb", 0.6839, 0.5568, 0.8543], ["O", 0.3259, 0.6646, 0.9666], ["O", 0.7389, 0.2897, 0.811], ["O", 0.5676, 0.1045, 0.9095], ["Nb", 0.7263, 0.2576, 0.8849], ["O", 0.9391, 0.5003, 0.6632], ["Nb", 0.278, 0.2935, 0.9408], ["O", 0.3164, 0.1755, 0.9663], ["O", 0.4522, 0.993, 0.8117], ["O", 0.8254, 0.179, 0.9679], ["O", 0.8127, 0.6436, 0.5908], ["Nb", 0.3112, 0.5062, 0.615], ["Nb", 0.1276, 0.627, 0.6636], ["O", 0.6635, 0.0106, 0.6331], ["O", 0.678, 0.8281, 0.9665], ["O", 0.0909, 0.344, 0.8816], ["O", 0.497, 0.5141, 0.5897], ["O", 0.9997, 0.0309, 0.8724], ["Nb", 0.9165, 0.4811, 0.8176], ["Nb", 0.9586, 0.1498, 0.8934], ["O", 0.6979, 0.5284, 0.6365], ["O", 0.7645, 0.2993, 0.6347], ["Nb", 0.8222, 0.8385, 0.9421], ["O", 0.2977, 0.3262, 0.6354], ["Nb", 0.316, 0.0068, 0.7757], ["O", 0.3302, 0.6519, 0.5896], ["O", 0.1171, 0.1772, 0.9201], ["O", 0.8368, 0.2218, 0.9159], ["Nb", 0.6194, 0.1392, 0.6173], ["Nb", 0.3301, 0.4483, 0.8791], ["Nb", 0.386, 0.967, 0.8894], ["O", 0.0076, 0.4858, 0.7836], ["Nb", 0.1632, 0.1777, 0.6551], ["O", 0.1822, 0.5161, 0.6386], ["Nb", 0.6636, 0.657, 0.6185], ["O", 0.4562, 0.5189, 0.7089], ["O", 0.809, 0.6504, 0.9663], ["O", 0.4717, 0.3349, 0.924], ["O", 0.1921, 0.2465, 0.692], ["O", 0.239, 0.006, 0.8853], ["O", 0.6648, 0.3302, 0.9688], ["O", 0.9085, 0.4147, 0.8565], ["O", 0.3186, 0.8302, 0.9152], ["O", 0.4268, 0.0865, 0.6295], ["O", 0.5015, 0.4811, 0.967], ["Hf", 0.8621, 0.5037, 0.6217], ["O", 0.8274, 0.5841, 0.8205], ["O", 0.5347, 0.0377, 0.9656], ["O", 0.1889, 0.8425, 0.7996], ["O", 0.9719, 0.9688, 0.9666], ["O", 0.373, 0.8591, 0.8579], ["O", 0.7942, 0.8248, 0.636], ["O", 0.3066, 0.2902, 0.8651], ["O", 0.9852, 0.5011, 0.5905], ["O", 0.9883, 0.144, 0.6436], ["O", 0.5617, 0.3893, 0.83], ["O", 0.9802, 0.8219, 0.9186], ["Nb", 0.3068, 0.7967, 0.8214], ["Nb", 0.0954, 0.5498, 0.8736], ["O", 0.9918, 0.0135, 0.5903], ["O", 0.0784, 0.7253, 0.8738], ["O", 0.8407, 0.7423, 0.8642], ["O", 0.1658, 0.8231, 0.9665], ["Nb", 0.0201, 0.8607, 0.8833], ["Hf", 0.1767, 0.6727, 0.9452], ["Hf", 0.8359, 0.0065, 0.616], ["O", 0.8049, 0.1502, 0.8694], ["O", 0.055, 0.7086, 0.634], ["O", 0.703, 0.435, 0.8769], ["O", 0.1613, 0.0024, 0.6493], ["Nb", 0.6411, 0.4766, 0.94], ["O", 0.1347, 0.757, 0.6951], ["O", 0.1964, 0.8704, 0.5902], ["O", 0.5075, 0.0068, 0.5871], ["O", 0.2133, 0.5472, 0.6926], ["O", 0.1869, 0.3517, 0.5894], ["O", 0.8104, 0.1485, 0.5897], ["O", 0.1943, 0.9848, 0.7466], ["O", 0.1114, 0.6195, 0.8307], ["O", 0.6906, 0.6462, 0.9219], ["O", 0.3392, 0.6781, 0.797]]}, "definitions": "The barrier for holes is the channel's valence edge less the insulator's, and that for electrons is the insulator's conduction edge less the channel's. By our own rule, the glass's valence edge passes over one filled level for every 20 anions, which in oxides usually puts it 0.2 to 0.7 eV under the highest, and with nitrogen can put it further. Its conduction edge passes over up to as many empty levels that are spread over fewer than ten atoms.", "run_times": ["r²SCAN and HSE06 on the channel's crystal (8 atoms): 8 s on 16 vCPUs (Intel Xeon).", "melt, quench and vibrations of the glass with PET-MAD, 6 runs (100 atoms): 1,700 to 2,120 s each on 4 vCPUs (AMD EPYC).", "r²SCAN relaxation of the glass in the DFT code, 6 runs (100 atoms): 446 to 1,122 s each on 16 vCPUs (AMD EPYC, Intel Xeon).", "levels of the glass in the DFT code, once with HSE06 and twice with dielectric-dependent PBE0, 6 runs (100 atoms): 338 to 763 s each on 16 vCPUs (AMD EPYC, Intel Xeon).", "melt and quench of the insulator on the channel with PET-MAD, 10 runs (273 atoms): 1,154 to 2,070 s each on 16 vCPUs (AMD EPYC).", "r²SCAN relaxation of the stack in the DFT code, 10 runs (369 atoms): 329 to 672 s each on 16 vCPUs (AMD EPYC, Intel Xeon)."]}